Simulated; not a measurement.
{"formula": "NdB3O6", "space_group": "C2/c", "property": "dielectric response", "method": {"name": "r²SCAN perturbation theory, at 0 K", "program": "our DFT code", "known_error": "In our tests against measurements, in r²SCAN, electronic permittivities of main-group and closed-shell compounds were typically 4% too high (65 crystals), and static ones under 20 were 4% off (85, mostly measured at room temperature); in oxides with 4f in the core, three electronic ones were within 7% and four static ones under 30 were 1 to 22% off."}, "notes": ["The indices and the reflectance, at normal incidence, hold well below the gap and above the vibrations, and the polarisability is by Clausius and Mossotti's relation. A single permittivity is a mean over directions, and the single index and the reflectance follow from the mean electronic permittivity. The principal indices are listed lowest first, and the birefringence is their spread.", "Tensors have x along a and y in the plane of a and b, and a Born tensor is that of the atom at its site's listed position, with a row for each direction of the field. An element's sites are numbered in the structure's order.", "The listed frequencies are harmonic, at Γ and transverse, with each degenerate set given once. Stability away from Γ wasn't calculated.", "The remaining notes are on the crystal's structure and ground state.", "A real form can lie above another if it is made at high pressure or temperature. DFT can also misrank two forms, as r²SCAN puts rutile above anatase, and hcp Co above bcc.", "Nd is calculated as trivalent, with its 4f electrons held in the core, so their moment and levels are left out. Its PAW file is pslibrary's, regenerated with an added f projector that was set by agreement with VASP.", "The gap in r²SCAN is usually too narrow, but the 4f levels that are left out, above all Pr's and Tb's, can really lie inside a wide gap, and make the real one narrower still."], "caution": "The crystal's structure or ground state is in some doubt; see the notes after the results.", "values": {"static_permittivity": 8.27, "electronic_permittivity": 3.15, "ionic_permittivity": 5.12, "refractive_index": 1.77, "principal_refractive_indices": [1.717, 1.797, 1.808], "birefringence": 0.092, "reflectance_below_the_gap": 0.078, "electronic_polarisability_Å3_per_formula_unit": 10.1, "static_permittivity_tensor": [[8.18, 0, 0.45], [0, 8.47, 0], [0.45, 0, 8.16]], "electronic_permittivity_tensor": [[3.07, 0, 0.14], [0, 3.27, 0], [0.14, 0, 3.1]], "born_charges_e": [{"site": "Nd", "mean": 4.02, "tensor": [[3.98, 0, 0.15], [0, 3.98, 0], [0.16, 0, 4.09]]}, {"site": "B1", "mean": 2.64, "tensor": [[2.57, 0, 0.16], [0, 2.58, 0], [0.12, 0, 2.76]]}, {"site": "B2", "mean": 2.32, "tensor": [[1.97, 0.48, 0.83], [0.48, 3.07, -0.36], [0.82, -0.31, 1.92]]}, {"site": "O1", "mean": -1.85, "tensor": [[-1.72, -0.66, -0.22], [-0.74, -1.96, -0.59], [-0.23, -0.6, -1.88]]}, {"site": "O2", "mean": -1.89, "tensor": [[-1.98, 0.43, -0.37], [0.42, -1.78, 0.34], [-0.32, 0.3, -1.9]]}, {"site": "O3", "mean": -1.9, "tensor": [[-1.55, 0, -0.39], [0.04, -2.61, -0.55], [-0.41, -0.58, -1.55]]}], "infrared_active_frequencies_cm-1": [151, 176, 189, 203, 219, 243, 306, 308, 342, 376, 497, 522, 584, 614, 615, 672, 754, 773, 810, 876, 954, 1043, 1099, 1161, 1290, 1401, 1419], "permittivity_that_each_adds": [0.49, 0.23, 1.27, 0.91, 0.1, 0.42, 0.06, 0.04, 0.03, 0.02, 0.01, 0.17, 0.02, 0.0, 0.11, 0.06, 0.01, 0.04, 0.09, 0.25, 0.17, 0.15, 0.04, 0.22, 0.0, 0.02, 0.2], "other_optical_frequencies_cm-1": [108, 113, 140, 154, 173, 180, 208, 216, 256, 263, 363, 366, 453, 523, 529, 545, 552, 633, 668, 755, 767, 812, 921, 922, 1084, 1098, 1183, 1204, 1431, 1440], "highest_polar_longitudinal_frequency_cm-1": 1570}, "measured": ["Measured: refractive index 1.78 (at 589 nm, middle principal value).", "Measured: refractive index 1.8 (at 589 nm, greatest principal value)."], "structure": {"cell": {"a": 9.8, "b": 8.102, "c": 6.37, "beta": 126.56}, "sites": [["Nd", "4e", 0, 0.1984, 0.25], ["B", "4e", 0, 0.7791, 0.25], ["B", "8f", 0.2254, 0.433, 0.0839], ["O", "8f", 0.1022, 0.3123, 0.9926], ["O", "8f", 0.1056, 0.1118, 0.712], ["O", "8f", 0.2006, 0.4121, 0.5009]], "relaxed_in": "r²SCAN", "starting_structure": "a measured one from the Crystallography Open Database"}, "ground_state": {"method": "r²SCAN", "program": "our DFT code", "energy_above_hull_meV_per_atom": 11, "magnetic_order_without_4f_moments": "none"}, "notes_on_the_results": {"notes": ["Of the 5.12 that the ions add to the mean permittivity, 1.27 comes from the vibration at 189 cm⁻¹ (kinetic energy 45% Nd, 43% O and 12% B), 0.91 from that at 203 cm⁻¹ (55% O and 36% Nd) and 0.49 from that at 151 cm⁻¹ (59% O, 30% Nd and 11% B). The polar vibrations' mean frequency, weighted by what each adds and taken over inverse squares, is 227 cm⁻¹.", "The lowest optical vibration's kinetic energy is 78% Nd and 20% O, and the highest one's 72% B and 28% O.", "The structure's symmetry forbids piezoelectricity.", "The remaining notes are on the crystal's structure and ground state.", "The crystal lies 11 meV per atom above another structure of this formula, one from the Materials Project in space group Pnma."]}, "run_times": {"this_property": ["Our DFT code, r²SCAN DFPT Γ-point phonons, permittivity and Born charges with their ground state (20 atoms, 48 k-points): 4.6 min on 16 vCPUs (AMD EPYC)."]}}